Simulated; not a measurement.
{"material": "amorphous SiO₂/largely crystalline HfO₂ with an oxide layer of Ta", "family": "dipole layers between amorphous silica and largely crystalline hafnia", "design": {"dopant": "Ta", "codopant": null, "share": 50}, "added_cations_1e14_per_cm2": {"Ta": 7.26}, "method": "Learned potentials made this structure. NEP89 quenched the two films, and PET-MAD relaxed them, and then, with every mass set to 25 u, melted the middle of the stack at 5000 K, held it at 3200 K for 4.5 ps, cooled it to 1400 K in 9 ps and then to 100 K, and relaxed it. r²SCAN at 500 eV (PAW, Γ point, dipole correction) then relaxed it for up to 12 steps, towards 0.12 eV/Å. Atoms tagged 0 stayed where the potentials put them, and those tagged 2 moved as one body. The undoped stacks' and crystalline oxides' values were calculated beforehand in the DFT code, with the same PAW files. A threshold shift is the vacuum step of a blank, which is the same stack with a layer of HfO₂, less this stack's.", "check_against_measurements": "This method missed its check: for six elements, differences between mean shifts were 0.32 V off, where 0.25 was allowed and predicting no change gives 0.44. That supports a large change's direction, and not its size. The other quantities are unchecked.", "limits": "There is no silicon channel, gate metal or fixed charge, and the layer was put at the interface by hand. The potentials have no explicit long-range electrostatics. PET-MAD's energies favour large dipoles more than r²SCAN's do, so it probably exaggerates differences between layers. The slab's free faces can set its gap. The melt's height is fixed by an assumed volume for each oxide, which the added thickness mostly repeats.", "note": "This is one small glass. Its step scatters from glass to glass by 0.6 to 1.2 V, depending on the layer, so only the mean of many is a prediction. A state's shares are as the DFT code divides it among the atoms, and another division would give other shares.", "zero_of_the_shifts": "The blank only adds HfO₂ to HfO₂, which should shift nothing, yet its vacuum step lies 0.26 ± 0.05 V from that of the stack with no layer, for an unknown cause. So the zero of these shifts is unsure by about that much, and those from the blank were mostly more negative than the measured ones. This layer's mean shift is negative from the blank and positive from the stack with no layer, so the calculation doesn't show which way it moves a threshold.", "threshold_shift_of_all_cells_V": {"mean": -0.119, "standard_error": 0.067, "cells": 127, "mean_from_the_stack_with_no_layer": 0.142}, "r2SCAN": {"vacuum_step_hafnia_less_silica_eV": -2.387, "slab_gap_eV": 3.322, "highest_filled_state_shares": {"O": 0.96, "Si": 0.02, "Hf": 0.01, "Ta": 0.02}, "lowest_empty_state_shares": {"O": 0.43, "Si": 0.0, "Hf": 0.57, "Ta": 0.0}, "threshold_shift_V": 0.712, "largest_force_left_eV_per_angstrom": 0.077, "dopants": {"Ta": {"effective_coordination_number": 4.98, "oxygen_bond_angstrom": 1.936, "share_of_its_oxygens_on_Si": 0.23, "share_of_its_oxygens_on_Hf": 0.55}}, "Si_O_Si_bridges": 43, "oxygens_on_one_Si": 10, "O_O_bonds": 0}, "structure_from_the_learned_potentials": {"cell_angstrom": [10.5, 10.5, 30.0], "elements": "O O O Si O O O Si Si Si O O O O Si O O O O O O O O O O Si Si O O O Si Si O Si O O Si O O O Si Si Si O Si O O Si O O O O O O O O Si O Si O O Si Si O Si O Si Si O Si O O O Hf O O Hf O O Hf O O O Hf O O Hf Hf Hf O O Hf Hf O O O Hf Hf O O O O O O O Hf O Hf Hf Hf O O O O O O O Hf O O Hf O O Hf O Hf O O O Hf Hf O Hf O O O O O O O O Hf Hf O O O Ta Ta O O O O Ta Ta Ta O O O O O Ta O O O O Ta O O Ta O O O", "tags": "1001110110101101100000101001101011100010000010100111001000101100001101112212211111121222211122112122221221111212122211112211211111112121122221211111111111111111111111111111", "positions_angstrom": [[7.944, 7.896, 11.587], [8.244, 7.063, 5.243], [1.873, 1.411, 7.062], [3.042, 4.9, 11.204], [2.208, 3.699, 11.933], [2.33, 5.898, 10.122], [1.326, 9.439, 7.331], [7.228, 6.471, 11.199], [9.766, 2.612, 9.68], [7.905, 9.722, 8.538], [6.595, 5.369, 14.764], [9.821, 8.393, 6.521], [7.49, 1.637, 15.23], [9.558, 7.815, 13.907], [4.308, 3.884, 6.452], [2.812, 1.019, 11.473], [4.301, 4.087, 10.57], [9.495, 9.501, 8.868], [7.973, 9.884, 5.328], [5.726, 4.216, 5.728], [7.394, 2.097, 5.595], [3.8, 10.243, 7.556], [8.705, 3.964, 14.642], [7.485, 3.846, 7.645], [7.508, 5.899, 9.647], [7.238, 3.66, 6.032], [0.405, 1.994, 6.812], [0.618, 2.338, 10.498], [2.078, 3.244, 16.24], [1.698, 5.361, 7.798], [4.317, 7.358, 12.287], [2.68, 9.256, 8.179], [6.152, 2.489, 9.499], [2.556, 9.886, 11.293], [8.527, 1.816, 10.335], [7.784, 0.582, 7.658], [1.443, 4.853, 6.268], [3.001, 4.612, 5.757], [8.27, 6.968, 16.376], [8.394, 4.509, 5.253], [8.338, 4.94, 8.503], [3.43, 1.327, 7.452], [1.965, 6.646, 8.737], [0.536, 7.417, 8.794], [6.973, 1.332, 10.33], [4.382, 4.26, 8.055], [9.372, 4.175, 9.5], [0.031, 8.687, 7.924], [7.431, 8.528, 7.5], [2.336, 9.658, 9.706], [3.682, 8.751, 11.689], [6.619, 3.271, 13.279], [0.649, 3.451, 6.175], [0.347, 5.81, 5.464], [7.014, 10.241, 9.8], [4.195, 2.248, 6.364], [9.213, 5.822, 5.78], [9.158, 5.789, 7.406], [6.86, 6.76, 15.563], [9.852, 1.128, 5.931], [7.761, 5.386, 12.315], [1.652, 2.18, 11.724], [8.248, 0.815, 6.104], [3.086, 7.684, 8.119], [8.273, 8.459, 6.085], [10.147, 2.132, 8.207], [0.307, 0.072, 13.173], [4.706, 3.197, 9.285], [3.798, 1.894, 8.924], [7.484, 4.55, 13.689], [1.217, 9.636, 12.16], [5.645, 6.879, 11.473], [9.233, 0.998, 22.481], [5.309, 9.835, 23.182], [7.242, 6.7, 19.009], [4.035, 2.692, 24.38], [5.508, 6.156, 22.869], [9.328, 9.825, 20.619], [9.52, 7.77, 22.009], [2.91, 4.712, 20.398], [2.958, 5.74, 16.013], [1.826, 6.367, 21.074], [7.006, 2.015, 17.614], [2.929, 7.718, 24.126], [3.891, 1.144, 17.507], [1.141, 4.368, 22.686], [5.402, 2.622, 22.839], [7.863, 0.956, 24.017], [0.471, 6.365, 22.669], [10.105, 3.974, 17.2], [6.718, 9.281, 21.306], [0.271, 9.23, 19.105], [2.689, 4.371, 23.989], [3.49, 9.673, 24.574], [8.967, 3.84, 22.195], [7.277, 6.688, 21.797], [0.07, 2.567, 22.946], [2.28, 1.013, 20.473], [6.108, 8.104, 23.671], [6.957, 5.943, 24.367], [3.895, 4.276, 22.344], [6.423, 4.341, 22.462], [5.505, 6.854, 16.547], [8.823, 9.477, 23.98], [1.234, 8.313, 23.216], [9.087, 5.912, 17.919], [9.203, 4.62, 19.536], [7.386, 0.542, 20.421], [7.682, 3.946, 20.569], [8.084, 7.577, 23.541], [1.353, 4.132, 19.027], [9.231, 2.626, 24.499], [9.992, 9.537, 17.311], [1.558, 2.701, 24.551], [1.659, 6.127, 24.43], [1.213, 0.71, 23.011], [3.513, 10.037, 19.744], [8.026, 8.0, 20.343], [7.607, 4.578, 17.206], [4.406, 6.172, 20.504], [10.32, 9.806, 22.418], [3.962, 7.746, 22.468], [1.404, 9.585, 20.962], [5.361, 2.479, 18.78], [6.246, 0.013, 24.757], [5.366, 6.12, 18.524], [6.263, 2.426, 20.732], [0.782, 2.374, 20.968], [3.284, 5.389, 18.444], [3.083, 8.027, 20.309], [10.343, 2.657, 18.979], [4.803, 3.539, 16.944], [7.995, 4.269, 23.864], [8.637, 2.18, 19.97], [6.526, 0.894, 22.453], [9.67, 7.495, 19.223], [3.423, 5.992, 12.329], [6.756, 2.708, 24.347], [9.387, 6.002, 23.877], [3.912, 0.896, 22.503], [4.114, 5.984, 24.388], [10.361, 8.523, 15.55], [2.788, 1.092, 24.15], [5.7, 0.527, 19.292], [1.002, 0.88, 18.935], [6.008, 4.364, 19.316], [6.272, 1.433, 13.702], [3.727, 2.372, 16.117], [9.251, 10.336, 12.77], [6.281, 1.299, 11.77], [0.465, 6.351, 17.035], [7.869, 9.819, 18.755], [4.706, 9.782, 18.03], [1.689, 4.936, 17.239], [8.098, 8.83, 13.273], [4.51, 1.711, 14.522], [0.803, 1.632, 12.992], [0.555, 10.172, 14.705], [4.376, 7.662, 13.898], [1.857, 8.088, 18.818], [3.449, 7.499, 15.506], [6.896, 7.791, 14.346], [6.163, 9.983, 16.887], [9.382, 1.618, 17.246], [3.631, 9.021, 16.635], [8.085, 0.079, 16.967], [3.514, 2.655, 19.96], [6.623, 10.129, 13.589], [8.365, 3.122, 16.372], [1.748, 7.869, 15.056], [8.478, 9.638, 15.412], [4.779, 8.086, 18.95]]}, "structure_after_r2SCAN": {"cell_angstrom": [10.5, 10.5, 30.0], "elements": "O O O Si O O O Si Si Si O O O O Si O O O O O O O O O O Si Si O O O Si Si O Si O O Si O O O Si Si Si O Si O O Si O O O O O O O O Si O Si O O Si Si O Si O Si Si O Si O O O Hf O O Hf O O Hf O O O Hf O O Hf Hf Hf O O Hf Hf O O O Hf Hf O O O O O O O Hf O Hf Hf Hf O O O O O O O Hf O O Hf O O Hf O Hf O O O Hf Hf O Hf O O O O O O O O Hf Hf O O O Ta Ta O O O O Ta Ta Ta O O O O O Ta O O O O Ta O O Ta O O O", "tags": "1001110110101101100000101001101011100010000010100111001000101100001101112212211111121222211122112122221221111212122211112211211111112121122221211111111111111111111111111111", "positions_angstrom": [[8.177, 7.874, 11.435], [8.244, 7.063, 5.243], [1.873, 1.411, 7.062], [3.108, 4.935, 11.182], [2.264, 3.741, 11.912], [2.349, 5.908, 10.121], [1.326, 9.439, 7.331], [7.397, 6.468, 11.127], [9.779, 2.603, 9.687], [7.905, 9.722, 8.538], [6.924, 5.244, 14.617], [9.821, 8.393, 6.521], [7.833, 1.557, 15.08], [9.888, 7.76, 13.707], [4.308, 3.884, 6.452], [2.922, 1.075, 11.405], [4.353, 4.094, 10.555], [9.495, 9.501, 8.868], [7.973, 9.884, 5.328], [5.726, 4.216, 5.728], [7.394, 2.097, 5.595], [3.8, 10.243, 7.556], [9.081, 3.902, 14.464], [7.485, 3.846, 7.645], [7.528, 5.912, 9.58], [7.238, 3.66, 6.032], [0.405, 1.994, 6.812], [0.615, 2.335, 10.55], [2.419, 3.131, 16.128], [1.698, 5.361, 7.798], [4.505, 7.403, 12.174], [2.68, 9.256, 8.179], [6.167, 2.487, 9.442], [2.736, 9.931, 11.245], [8.53, 1.79, 10.324], [7.784, 0.582, 7.658], [1.443, 4.853, 6.268], [3.001, 4.612, 5.757], [8.635, 6.84, 16.168], [8.394, 4.509, 5.253], [8.338, 4.94, 8.503], [3.43, 1.327, 7.452], [1.965, 6.646, 8.737], [0.536, 7.417, 8.794], [6.972, 1.322, 10.261], [4.382, 4.26, 8.055], [9.361, 4.16, 9.509], [0.031, 8.687, 7.924], [7.431, 8.528, 7.5], [2.362, 9.681, 9.7], [3.904, 8.804, 11.565], [7.039, 3.149, 13.095], [0.649, 3.451, 6.175], [0.347, 5.81, 5.464], [6.994, 10.223, 9.783], [4.195, 2.248, 6.364], [9.213, 5.822, 5.78], [9.158, 5.789, 7.406], [7.2, 6.655, 15.378], [9.852, 1.128, 5.931], [8.004, 5.371, 12.188], [1.739, 2.207, 11.703], [8.248, 0.815, 6.104], [3.086, 7.684, 8.119], [8.273, 8.459, 6.085], [10.147, 2.132, 8.207], [0.56, 0.052, 13.183], [4.718, 3.192, 9.267], [3.798, 1.894, 8.924], [7.834, 4.463, 13.531], [1.486, 9.62, 12.202], [5.836, 6.893, 11.409], [9.646, 0.832, 22.277], [5.723, 9.669, 22.978], [7.634, 6.548, 18.8], [4.449, 2.526, 24.176], [5.922, 5.989, 22.665], [9.754, 9.674, 20.409], [9.935, 7.616, 21.806], [3.32, 4.542, 20.198], [3.294, 5.644, 15.836], [2.248, 6.199, 20.895], [7.421, 1.851, 17.468], [3.342, 7.552, 23.922], [4.286, 1.002, 17.378], [1.554, 4.202, 22.482], [5.816, 2.456, 22.635], [8.276, 0.789, 23.813], [0.885, 6.198, 22.465], [10.495, 3.861, 17.016], [7.167, 9.119, 21.153], [0.689, 9.071, 18.914], [3.102, 4.205, 23.785], [3.903, 9.506, 24.37], [9.385, 3.675, 21.997], [7.696, 6.512, 21.589], [0.484, 2.4, 22.742], [2.69, 0.851, 20.274], [6.521, 7.937, 23.467], [7.371, 5.777, 24.163], [4.308, 4.109, 22.14], [6.836, 4.175, 22.258], [5.87, 6.749, 16.379], [9.236, 9.31, 23.776], [1.648, 8.147, 23.012], [9.452, 5.774, 17.722], [9.603, 4.499, 19.349], [7.803, 0.394, 20.244], [8.095, 3.798, 20.37], [8.497, 7.411, 23.337], [1.747, 3.994, 18.854], [9.645, 2.459, 24.295], [10.319, 9.401, 17.166], [1.971, 2.535, 24.347], [2.072, 5.96, 24.226], [1.626, 0.543, 22.807], [3.921, 9.857, 19.587], [8.429, 7.843, 20.13], [7.973, 4.423, 17.012], [4.838, 5.988, 20.318], [10.733, 9.639, 22.214], [4.376, 7.579, 22.264], [1.805, 9.424, 20.763], [5.777, 2.32, 18.601], [6.66, -0.154, 24.553], [5.76, 5.948, 18.322], [6.699, 2.264, 20.55], [1.196, 2.199, 20.771], [3.668, 5.27, 18.272], [3.499, 7.844, 20.118], [10.758, 2.5, 18.773], [5.159, 3.402, 16.807], [8.408, 4.103, 23.66], [9.066, 2.034, 19.771], [6.939, 0.728, 22.249], [10.064, 7.352, 19.014], [3.582, 6.054, 12.254], [7.17, 2.542, 24.143], [9.801, 5.835, 23.673], [4.326, 0.73, 22.299], [4.527, 5.817, 24.184], [10.652, 8.359, 15.406], [3.201, 0.925, 23.946], [6.085, 0.374, 19.161], [1.433, 0.73, 18.722], [6.42, 4.202, 19.136], [6.545, 1.361, 13.558], [4.054, 2.24, 16.002], [9.524, 10.323, 12.711], [6.219, 1.257, 11.678], [0.811, 6.247, 16.846], [8.22, 9.639, 18.601], [5.098, 9.635, 17.888], [2.053, 4.834, 17.067], [8.404, 8.775, 13.121], [4.82, 1.614, 14.398], [1.007, 1.624, 13.03], [0.807, 10.09, 14.694], [4.668, 7.713, 13.772], [2.264, 7.911, 18.634], [3.764, 7.428, 15.367], [7.215, 7.685, 14.16], [6.534, 9.859, 16.738], [9.787, 1.495, 17.055], [3.962, 8.911, 16.522], [8.458, -0.049, 16.829], [3.926, 2.499, 19.787], [6.936, 10.07, 13.433], [8.755, 2.99, 16.167], [2.063, 7.79, 14.924], [8.767, 9.507, 15.272], [5.192, 7.917, 18.781]]}, "run_times": ["melt and quench of 2 cells with the learned potential PET-MAD, 64 runs (172 atoms): 2,169 to 5,211 s each on 4 vCPUs (AMD EPYC, Intel Xeon).", "r²SCAN relaxation, 128 runs (172 atoms): 123 to 933 s each on 16 vCPUs (AMD EPYC, Intel Xeon).", "HSE06 single point, 4 runs (172 atoms): 501 to 856 s each on 16 vCPUs (AMD EPYC, Intel Xeon)."]}